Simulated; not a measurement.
{"material": "amorphous Si₃₀Zr₁₁Te₅₉ oxide", "family": "optical oxide films and glasses", "design": {"base": "Te", "second": "Si", "second_percent": 30, "third": "Zr", "third_percent": 11, "fourth": null, "fourth_percent": 0}, "nominal_atomic_percent": {"O": 66.67, "Si": 10.0, "Te": 19.67, "Zr": 3.67}, "method": "One cell of this glass, which learned potentials quenched from the melt and DFT then relaxed. One cell's values scatter about the glass's. Springs kept the hot anions from pairing. So fast a quench leaves more disorder than a real glass has, and the composition may really crystallise or unmix. VASP then calculated the cells in r²SCAN+rVV10 at one k-point, without spin. A cell counts as relaxed if no force is over 0.15 eV/Å. A learned potential proposes how the ions follow a strain or a field, and directions in which it slides are pinned. That can leave one cell's modulus a fifth too high. The moduli are Voigt's averages, an upper bound. Neighbours are counted within 1.32 times the cation's usual distance to its three nearest anions, and their means are over the cations. The mean bond length averages each kind of bond's median. The formation energy is from the elements' crystals and molecules, whose runs had their own cutoff and k-meshes, with no correction. The electrons' responses are plain r²SCAN's. The spectrum is of independent electrons on a finer mesh, with the empty bands raised by HSE06's shift. Tauc's line is fitted where α is 30,000 to 200,000 per cm, and no gap is given where it ends well below the cells' lowest transitions. The index is at 633 nm, from ε∞ in a finite field, with that spectrum's dispersion.", "check_against_measurements": {"summary": "Against measurements on dense films and bulk glasses of oxides and oxynitrides, this method's mean error, and its root-mean-square error in a change, were: density 1% low and 5% (45 cases); Young's modulus 18% low and 21% (29 cases); index 1% high and 3% (34 cases); dielectric constant κ 3% low and 37% (76 cases); Tauc gap 13% low and 23% (31 cases, and 1 with no value). Over amorphous materials of all sorts, they were 1% high and 2% for 50 bond lengths, and 1% high and 13% for 53 coordination numbers. No formation energy or thermal conductivity was compared.", "properties": {"density": {"bar": "met", "least_change_taken_as_resolved": "12%"}, "Young's modulus": {"bar": "missed, with an error in a change of 21% (23% among films), against a bar of 11% and 64% for predicting no change", "least_change_taken_as_resolved": "26%"}, "refractive index": {"bar": "missed, with an error in a change of 4.1% among films, against a bar of 3.5% and 19% for predicting no change", "least_change_taken_as_resolved": "7%"}, "dielectric constant κ": {"bar": "missed, with an error in a change of 37% (45% among films), against a bar of 15% and 90% for predicting no change", "least_change_taken_as_resolved": "57%"}, "Tauc gap": {"bar": "missed, with an error in a change of 23%, against a bar of 9% and 39% for predicting no change", "least_change_taken_as_resolved": "26%"}, "mean bond length": {"bar": "missed, with an error in a change of 2.7% among films, against a bar of 2% and 22% for predicting no change", "least_change_taken_as_resolved": "4%"}, "mean coordination number": {"bar": "missed, with an error in a change of 13% (15% among films), against a bar of 10% and 69% for predicting no change", "least_change_taken_as_resolved": "17%"}}}, "atoms_in_the_cell": {"O": 68, "Si": 10, "Te": 20, "Zr": 4}, "density_g_per_cm3": 4.776, "youngs_modulus_gpa": 61.507, "mean_coordination": 4.265, "mean_bond_length_angstrom": 1.889, "formation_energy_ev_per_atom": -1.929, "static_dielectric_constant": 15.378, "refractive_index": 2.002, "tauc_gap_ev": 3.965, "bulk_modulus_gpa": 37.611, "shear_modulus_gpa": 25.055, "electronic_dielectric_constant": 3.824, "hse06_gap_between_levels_at_gamma_ev": 4.055, "failures": [], "structure_from_the_learned_potential": {"cubic_cell_side_angstrom": 11.38, "positions_angstrom": {"O": [[11.299, 8.253, 1.958], [11.257, 5.005, 7.445], [9.499, 1.509, 2.383], [4.542, 6.069, 1.462], [7.45, 0.975, 4.57], [9.839, 7.282, 6.659], [5.88, 2.543, 3.213], [7.233, 9.863, 3.866], [6.451, 3.549, 7.227], [1.586, 10.397, 9.657], [0.244, 9.334, 7.678], [7.914, 4.405, 3.955], [3.295, 6.257, 5.581], [3.747, 11.147, 8.336], [8.679, 2.77, 6.176], [9.911, 9.549, 3.825], [5.037, 8.578, 1.867], [4.624, 10.209, 11.231], [0.158, 2.378, 6.338], [5.367, 4.595, 5.202], [8.859, 9.309, 8.93], [8.55, 5.067, 7.688], [1.189, 7.087, 6.643], [7.165, 0.535, 1.832], [0.664, 1.163, 8.597], [0.607, 2.185, 2.622], [1.702, 6.865, 3.139], [10.137, 0.542, 4.9], [7.037, 6.81, 2.317], [5.325, 1.549, 5.795], [10.339, 4.174, 2.438], [5.193, 1.826, 0.755], [4.457, 3.765, 9.002], [0.507, 11.053, 1.181], [2.825, 9.164, 6.823], [2.844, 2.114, 7.511], [5.73, 10.037, 5.923], [9.524, 6.632, 3.567], [3.404, 4.614, 3.521], [4.981, 6.864, 3.855], [3.085, 10.277, 2.036], [1.225, 9.523, 4.332], [2.913, 8.26, 0.241], [1.039, 4.951, 4.981], [8.287, 0.895, 8.281], [6.71, 8.165, 7.549], [3.418, 11.049, 4.93], [4.063, 8.406, 9.224], [5.939, 4.718, 11.237], [10.573, 2.669, 0.292], [3.439, 1.695, 10.188], [10.274, 11.242, 10.211], [10.204, 3.072, 8.969], [2.384, 4.67, 7.347], [9.259, 7.43, 0.167], [6.865, 2.553, 9.861], [3.518, 3.851, 0.472], [7.446, 3.028, 1.067], [3.714, 6.06, 10.382], [1.641, 7.375, 9.441], [8.475, 4.352, 10.36], [7.136, 10.788, 10.567], [8.478, 10.17, 6.278], [9.06, 10.234, 1.25], [6.524, 8.197, 10.289], [6.364, 5.84, 8.946], [1.076, 3.736, 9.936], [2.639, 1.486, 1.221]], "Si": [[4.304, 5.559, 4.517], [6.397, 2.003, 1.816], [1.909, 5.682, 6.226], [10.571, 2.641, 1.967], [3.713, 2.248, 0.312], [3.87, 9.327, 1.014], [4.424, 5.161, 0.143], [3.071, 7.54, 10.169], [7.135, 3.691, 10.979], [5.467, 7.085, 2.314]], "Te": [[1.941, 10.768, 7.688], [7.68, 7.376, 8.976], [3.02, 9.206, 4.926], [8.538, 5.456, 2.482], [10.662, 4.186, 10.457], [1.691, 0.365, 2.444], [4.381, 1.724, 8.476], [0.668, 0.576, 10.422], [5.183, 4.956, 7.749], [5.558, 0.143, 4.555], [8.369, 0.35, 0.125], [10.348, 8.863, 0.406], [0.121, 7.532, 8.172], [11.102, 8.117, 3.874], [5.475, 9.708, 9.597], [1.578, 5.034, 3.101], [10.238, 2.389, 5.028], [9.442, 10.793, 7.915], [9.763, 5.416, 6.32], [7.267, 8.888, 5.574]], "Zr": [[1.087, 3.177, 7.965], [8.776, 11.191, 3.435], [8.204, 2.977, 8.359], [6.735, 3.031, 5.065]]}}, "structure_relaxed_by_dft": {"cubic_cell_side_angstrom": 11.421, "positions_angstrom": {"O": [[11.342, 8.326, 2.019], [11.306, 5.027, 7.507], [9.521, 1.501, 2.391], [4.601, 6.086, 1.457], [7.451, 0.971, 4.567], [9.871, 7.286, 6.721], [5.914, 2.555, 3.209], [7.27, 9.9, 3.88], [6.482, 3.576, 7.235], [1.591, 10.409, 9.623], [0.27, 9.361, 7.654], [7.917, 4.44, 3.974], [3.306, 6.262, 5.605], [3.725, 11.213, 8.332], [8.695, 2.764, 6.172], [9.932, 9.573, 3.889], [5.035, 8.61, 1.898], [4.688, 10.235, 11.275], [0.089, 2.389, 6.406], [5.359, 4.587, 5.205], [8.88, 9.342, 8.919], [8.608, 5.044, 7.712], [1.194, 7.099, 6.681], [7.182, 0.525, 1.818], [0.679, 1.183, 8.648], [0.589, 2.194, 2.656], [1.683, 6.899, 3.21], [10.142, 0.564, 4.925], [7.07, 6.861, 2.371], [5.327, 1.555, 5.791], [10.329, 4.166, 2.435], [5.181, 1.813, 0.765], [4.502, 3.778, 9.007], [0.481, 11.117, 1.27], [2.826, 9.202, 6.867], [2.841, 2.148, 7.532], [5.761, 10.091, 5.922], [9.565, 6.632, 3.604], [3.378, 4.652, 3.52], [4.982, 6.875, 3.865], [3.089, 10.35, 1.999], [1.222, 9.552, 4.388], [2.947, 8.304, 0.222], [1.055, 4.959, 5.019], [8.34, 0.884, 8.284], [6.732, 8.181, 7.566], [3.434, 11.054, 4.962], [4.121, 8.463, 9.262], [5.973, 4.723, 11.251], [10.632, 2.649, 0.291], [3.45, 1.711, 10.203], [10.335, 11.235, 10.226], [10.235, 3.069, 9.021], [2.393, 4.685, 7.392], [9.316, 7.507, 0.239], [6.879, 2.557, 9.859], [3.549, 3.875, 0.443], [7.458, 2.999, 1.036], [3.762, 6.1, 10.414], [1.702, 7.408, 9.432], [8.516, 4.321, 10.389], [7.194, 10.814, 10.613], [8.47, 10.215, 6.313], [9.101, 10.284, 1.275], [6.559, 8.227, 10.306], [6.423, 5.851, 8.958], [1.058, 3.746, 9.974], [2.601, 1.529, 1.186]], "Si": [[4.303, 5.57, 4.525], [6.402, 1.997, 1.806], [1.922, 5.695, 6.265], [10.598, 2.636, 1.97], [3.711, 2.264, 0.294], [3.895, 9.374, 1.017], [4.463, 5.186, 0.131], [3.118, 7.583, 10.189], [7.159, 3.682, 10.997], [5.492, 7.118, 2.333]], "Te": [[1.943, 10.807, 7.675], [7.7, 7.413, 8.983], [3.013, 9.229, 4.964], [8.559, 5.493, 2.509], [10.688, 4.163, 10.512], [1.713, 0.405, 2.453], [4.363, 1.727, 8.487], [0.676, 0.524, 10.421], [5.229, 4.972, 7.772], [5.558, 0.146, 4.569], [8.394, 0.339, 0.157], [10.414, 8.925, 0.456], [0.163, 7.586, 8.214], [11.138, 8.164, 3.921], [5.524, 9.746, 9.645], [1.556, 5.076, 3.14], [10.262, 2.405, 5.059], [9.476, 10.821, 7.922], [9.832, 5.434, 6.376], [7.286, 8.944, 5.573]], "Zr": [[1.079, 3.203, 8.008], [8.819, 11.232, 3.466], [8.238, 2.965, 8.376], [6.755, 3.052, 5.065]]}}, "run_times": ["melt and quench on the learned potential PET-MAD-S 1.6 (with VASP's single points, to correct its pressure), 6 runs (99 to 102 atoms): 6,753 to 12,960 s each on 4 vCPUs (AMD EPYC).", "r²SCAN+rVV10 relaxation in VASP, 6 runs (99 to 102 atoms): 367 to 1,120 s each on 16 vCPUs (AMD EPYC, Intel Xeon).", "r²SCAN response to a field in VASP, 4 runs (99 to 102 atoms): 784 to 1,377 s each on 16 vCPUs (AMD EPYC, Intel Xeon).", "r²SCAN+rVV10 force constants in VASP, 4 runs (99 to 102 atoms): 440 to 617 s each on 16 vCPUs (AMD EPYC, Intel Xeon).", "r²SCAN+rVV10 elastic constants in VASP, 5 runs (99 to 102 atoms): 625 to 953 s each on 16 vCPUs (AMD EPYC, Intel Xeon).", "HSE06 levels in VASP, 4 runs (99 to 102 atoms): 185 to 220 s each on 16 vCPUs (AMD EPYC, Intel Xeon).", "r²SCAN optical spectrum in VASP, 4 runs (99 to 102 atoms): 656 to 799 s each on 16 vCPUs (AMD EPYC, Intel Xeon).", "r²SCAN response to a field in VASP (again, by damped steps, as the Born charges had missed their sum rule) (102 atoms): 3,113 s on 16 vCPUs (AMD EPYC).", "r²SCAN+rVV10 elastic constants in VASP, with no result: 1,419 s on 16 vCPUs (AMD EPYC)."]}